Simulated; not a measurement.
{"formula": "Ba2MgUSe5", "space_group": "Cmc2_1", "property": "altermagnetism and spin splitting", "method": {"name": "r²SCAN+rVV10", "program": "dft", "known_error": "Its classing of a given order agreed with a second analysis for all 137 antiferromagnets in our tests, so it is as sure as the calculated order and structure."}, "notes": ["The values leave out spin–orbit coupling.", "The remaining notes are on the crystal's structure and ground state.", "A partly filled 5f shell has several states in r²SCAN, and a calculation can end in one that is up to 0.1 eV per atom above the lowest, with another gap and another ranking of the magnetic orders.", "The moments on uranium are the spins alone, without the orbital moment, which opposes the spin and is usually as large or larger. The real moments on uranium, and their order, may be quite different, or they may vanish.", "r²SCAN puts the filled 5f levels of uranium too high and the empty ones too low, so the real gap may be much wider than r²SCAN's.", "r²SCAN+rVV10 can choose the wrong magnetic order, or give one to a crystal that really has none."], "values": {"is_altermagnet": false, "largest_spin_moment_within_a_sphere_μB": 1.99, "best_other_order_less_best_altermagnet_meV_per_magnetic_atom": -8.6}, "structure": {"cell": {"a": 4.357, "b": 18.408, "c": 13.296}, "sites": [["Ba", "4a", 0, 0.1084, 0], ["Ba", "4a", 0, 0.1272, 0.3746], ["Mg", "4a", 0, 0.4497, 0.2421], ["U", "4a", 0, 0.2079, 0.6704], ["Se", "4a", 0, 0.0552, 0.6398], ["Se", "4a", 0, 0.2872, 0.0303], ["Se", "4a", 0, 0.3097, 0.3135], ["Se", "4a", 0, 0.3576, 0.6842], ["Se", "4a", 0, 0.4961, 0.9134]], "relaxed_in": "r²SCAN+rVV10", "starting_structure": "a calculated one from the Alexandria database"}, "ground_state": {"method": "r²SCAN+rVV10", "program": "dft", "energy_above_hull_meV_per_atom": 22, "magnetic_order": "antiferromagnetic"}, "notes_on_the_results": {"notes": ["In the calculated order, spins are parallel out to 4.36 Å, and opposed in half of the U–U pairs at 7.17 Å and in none at 8.71 Å. The real crystal's pattern can be another.", "It isn't an altermagnet, since a translation takes one spin's atoms to the other's, which makes the two spins' bands the same at every k-point. Of the orders that were searched, the best altermagnet lies 8.6 meV per U higher. That compares the best order of each sort on the structure and k-points of the search's rougher runs, and so leaves out what each gains by relaxing."]}}